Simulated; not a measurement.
{"formula": "Ga4SnO7", "space_group": "Pmn2_1", "property": "point defect", "of": {"defect": "interstitial Ga"}, "method": {"name": "HSE06 supercell at one k-point, with the atoms held where r²SCAN left them after a search in PBEsol, and corrected for its size", "program": "VASP 6.6.1, with our DFT code for the band gap and the permittivities, and pydefect 0.10.1 for the correction"}, "notes": ["Charges from +3 to +1 were calculated, in a supercell of 96 atoms whose images lie 10.7 Å apart. There, at one mean-value k-point, away from Γ, VASP relaxed nine defect structures with PBEsol, and then, with r²SCAN, the best at each charge that the defect held. A relaxation stops, often at its first step in the second functional, once it is predicted to gain under 4 meV more in the first or 8 meV in the second, and that gain is counted. One that runs out of steps may have up to 50 meV left. The size correction (after Kumagai and Oba) uses a static permittivity of 6.7 to 10.3 by axis.", "VASP then ran HSE06 on three of the defect's structures and on the perfect cell, with the atoms held. Those are the states that were stable in r²SCAN or might become so, and the hybrid hasn't tested any other charge. The valence-band top is the perfect cell's highest level, moved by r²SCAN's step from its k-point to the true top, and the gap of 3.9 eV is HSE06's by our DFT code. These values leave out spin–orbit coupling, which hardly changes the ground state's gap.", "Each charge's spin was chosen at a k-point that splits degenerate levels, and in PBEsol unless another came close there, so a higher one may be the true one. Only its likeliest places were calculated, so a lower one may have been missed. Only the nearest neighbours are listed, so longer bonds may be left out.", "The remaining notes are on the crystal's structure and ground state.", "The gap in r²SCAN is typically 20 to 30% too narrow, by our tests."], "caution": "Some of these results are doubtful; see the notes after them.", "structure": {"cell": {"a": 12.953, "b": 5.329, "c": 5.065}, "sites": [["Ga", "4b", 0.1195, 0.1704, 0], ["Ga", "4b", 0.2441, 0.681, 0.0185], ["Sn", "2a", 0, 0.6689, 0.3467], ["O", "2a", 0, 0.329, 0.1061], ["O", "4b", 0.1188, 0.8344, 0.0965], ["O", "4b", 0.1425, 0.1784, 0.651], ["O", "4b", 0.2253, 0.3591, 0.1608]], "relaxed_in": "r²SCAN", "starting_structure": "a calculated one from the Alexandria database"}, "values": {"host_band_gap_eV": 3.9, "stable_charges": [3, 2, 1, 0], "further_charges_may_be_stable": true, "transition_levels": [{"charges": "+3/+2", "above_valence_band_eV": 1.42, "below_conduction_band_eV": 2.48}, {"charges": "+2/+1", "above_valence_band_eV": 2.57, "below_conduction_band_eV": 1.33}, {"charges": "+1/0", "above_valence_band_eV": null, "below_conduction_band_eV": null}]}, "ground_state": {"method": "r²SCAN", "program": "our DFT code", "energy_above_hull_meV_per_atom": 95, "magnetic_order": "none"}, "notes_on_the_results": {"notes": ["As the Fermi level rises through the gap, the defect's charge goes from +3 to +2, then +1, then 0. (+3/+2) lies 1.42 eV above the valence-band top and 2.48 eV below the conduction-band bottom. (+2/+1) lies 2.57 eV above the valence-band top and 1.33 eV below the conduction-band bottom. (+1/0) isn't settled: at a charge of 0, its electron might trap itself in so polar a crystal, and no distortion that would trap it was calculated. It isn't known whether the defect can turn negative.", "Counting from the valence-band top, the study from r²SCAN's energies, in the same gap, has (+3/+2) at 1.41 eV; (+2/+1) at 2.51 eV; (+1/0) not settled.", "At a charge of +3, it has 3 O at 1.89 Å, and one Sn atom has moved 1.4 Å away from it. At a charge of +2, with one unpaired electron and 60% of the atoms' spin on one Sn and one Ga, it has 3 O at 1.90 to 1.93 Å, and one Sn atom has moved 1.3 Å away from it. At a charge of +1, it has 3 O at 1.98 to 2.26 Å.", "HSE06 often makes so wide a gap too narrow, by a few tenths of an eV or, in the widest, by over 2 eV, so levels may lie further from one edge or both than is given, and one just inside the true gap may be missed."], "on_the_method": {"known_error": "This sort of defect wasn't checked systematically, but donors' levels deeper than 0.1 eV were 0.3 eV from measured ones on average, and anion vacancies' 0.5 eV."}}, "run_times": {"this_property": ["Our DFT code, r²SCAN single point (24 atoms, 36 k-points): 19 s on 4 vCPUs (AMD EPYC).", "Our DFT code, HSE06 single point with band energies (24 atoms, 18 k-points, bands at 1 k-point): 94 s on 16 vCPUs (AMD EPYC).", "Our DFT code, r²SCAN single point with band energies (24 atoms, 64 k-points, bands at 4 k-points): 26 s on 4 vCPUs (AMD EPYC).", "Our DFT code, r²SCAN DFPT Γ-point phonons, permittivity and Born charges with their ground state (24 atoms, 36 k-points, further k-points of its own for the field's response): 2.2 min on 16 vCPUs (AMD EPYC).", "pydefect, finite-size charge corrections, 15 runs: 2 to 3 s each on 4 vCPUs, summing to 32 s.", "Its runs, timed or not, include those on the perfect crystal, and the semilocal search for the defect's structures."]}}